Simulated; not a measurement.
{"formula": "C7H5CuN6S", "space_group": "P2_1/c", "property": "Bader charges", "method": {"name": "r²SCAN+rVV10, with Bader's analysis of the density", "program": "our DFT code", "known_error": "In our tests on over 100 crystals, our DFT code's and VASP's mean charges of an element differed by 0.01 e in the median, and by about 0.3 e at most, in perchlorates, where our DFT code's match a calculation with all the electrons."}, "notes": ["Sites are numbered by element in the order of the structure's list, and are given only where an element's atoms differ by 0.05 e or more.", "A Bader charge is not an oxidation state: in a salt it's usually smaller, and in an alloy it also counts how the atoms share the space.", "Our own script averages the atoms' charges, and gives any maximum of the density on a bond between two like atoms of a non-metal or metalloid to those atoms.", "The remaining notes are on the crystal's structure and ground state.", "r²SCAN+rVV10 puts Cu's and Ag's filled d levels too high, so such a compound's gap is typically 0.6 to 1.1 eV too narrow, and can close."], "structure": {"cell": {"a": 5.622, "b": 17.792, "c": 8.945, "beta": 102.05}, "sites": [["Cu", "4e", 0.159, 0.028, 0.3503], ["C", "4e", 0.084, 0.1752, 0.521], ["C", "4e", 0.2078, 0.1951, 0.9776], ["C", "4e", 0.2317, 0.2274, 0.4561], ["C", "4e", 0.3483, 0.1456, 0.9157], ["C", "4e", 0.384, 0.5381, 0.283], ["C", "4e", 0.4027, 0.2024, 0.3739], ["C", "4e", 0.4613, 0.7458, 0.6855], ["N", "4e", 0.0641, 0.6972, 0.8877], ["N", "4e", 0.0783, 0.5763, 0.9121], ["N", "4e", 0.0777, 0.0997, 0.5039], ["N", "4e", 0.1615, 0.6348, 0.8478], ["N", "4e", 0.4488, 0.0265, 0.2737], ["N", "4e", 0.4923, 0.6719, 0.6648], ["H", "4e", 0.0783, 0.1738, 0.0413], ["H", "4e", 0.3858, 0.6366, 0.7158], ["H", "4e", 0.326, 0.7396, 0.2509], ["H", "4e", 0.3354, 0.0852, 0.9262], ["H", "4e", 0.4295, 0.1431, 0.3568], ["S", "4e", 0.1526, 0.5527, 0.3638]], "relaxed_in": "r²SCAN+rVV10", "starting_structure": "a measured one from the Crystallography Open Database"}, "values": {"mean_charges_e": {"Cu": 0.78, "C": 0.36, "N": -0.76, "H": 0.22, "S": 0.14}, "charges_of_unlike_sites_e": {"C1": 0.99, "C2": 0.03, "C3": 0.01, "C4": 0.48, "C5": 0.51, "C6": 0.03, "C7": 0.47, "N1": -0.69, "N2": -0.19, "N3": -0.73, "N4": -0.17, "N5": -1.42, "N6": -1.37, "H1": 0.13, "H2": 0.54, "H3": 0.16, "H4": 0.16, "H5": 0.14}, "mean_basin_volumes_Å3": {"Cu": 13.3, "C": 9.8, "N": 13.9, "H": 4.9, "S": 29.4}}, "ground_state": {"method": "r²SCAN+rVV10", "program": "our DFT code", "energy_above_hull_meV_per_atom": 270, "magnetic_order": "none"}, "notes_on_the_results": {"notes": ["The remaining notes are on the crystal's structure and ground state.", "Its volume ends 5% smaller than in the measured structure from which it began. The calculation leaves out thermal and zero-point expansion."]}, "run_times": {"this_property": ["Our DFT code, r²SCAN+rVV10 single point with Bader charges (80 atoms, 56 k-points): 71 s on 16 vCPUs (AMD EPYC)."]}}